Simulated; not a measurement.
{"formula": "ScGaO3", "space_group": "C2/c", "property": "vacancy", "of": {"defect": "Ga vacancy", "charge": 0}, "method": {"name": "r²SCAN supercell, relaxed in a fixed cell", "program": "dft", "known_error": "In 25 pure metals the vacancy's energy was 0.3 eV from the measured one on average and up to 1.1 eV off, and five vacancies other than O's in compounds with a gap were 0.2 to 1.1 eV too low; no alloy or metallic compound was checked, and of magnetic compounds only two oxides, whose O vacancies were 0.3 and 0.9 eV too high."}, "notes": ["It is in a supercell of 80 atoms that repeats every 10.3 Å.", "In the compound the chemical potential of Ga is at most its element's, and wherever it is lower, the vacancy costs less by as much.", "Only the neutral defect was calculated, though in a crystal with a gap a charged one may cost less.", "The remaining notes are on the crystal's structure and ground state.", "The gap in r²SCAN is typically 20 to 30% too narrow, by our tests."], "caution": "Some of these results are doubtful; see the notes after them.", "values": {"formation_energy_with_its_atom_put_in_its_element_eV": 9.1, "the_same_with_no_atom_moved_eV": 10.78, "element_as": "α-Ga (space group Cmce)", "change_of_net_moment_muB": 1.0}, "structure": {"cell": {"a": 9.752, "b": 9.09, "c": 5.386, "beta": 100.1}, "sites": [["Sc", "4e", 0, 0.0962, 0.25], ["Sc", "4e", 0, 0.7188, 0.25], ["Ga", "8f", 0.1953, 0.4077, 0.3], ["O", "8f", 0.1113, 0.0919, 0.6245], ["O", "8f", 0.1133, 0.2547, 0.1121], ["O", "8f", 0.138, 0.4244, 0.6116]], "relaxed_in": "r²SCAN", "starting_structure": "a calculated one from the Alexandria database"}, "ground_state": {"method": "r²SCAN", "program": "dft", "energy_above_hull_meV_per_atom": 7, "magnetic_order": "none"}, "notes_on_the_results": {"notes": ["Relaxing moves the nearest atoms: 4 O by between 0.53 Å inwards and 0.22 Å outwards. That counts only the distance from the site, and the whole move is up to 1.42 Å. The distances that shorten by 0.4 Å or more, to under 3.6 Å, are 1 O–O from 2.93 to 1.33 Å, 1 O–Sc from 4.46 to 3.17 Å, 1 Ga–O from 3.65 to 2.73 Å, 1 O–O from 2.97 to 2.49 Å and 1 O–O from 4.24 to 3.37 Å.", "The crystal's gap in r²SCAN is 4.19 eV, and the vacancy leaves 1.0 empty states in it, about 1.7 eV above the valence band. Its filled levels lie up to about 0.3 eV above the valence band.", "Many real oxides, nitrides and halides trap a hole on one or two anions beside a cation's vacancy, and a functional without exact exchange tends to spread it. So such a vacancy's empty levels may lie much deeper in the gap, and nothing here shows that it is a shallow acceptor.", "A learned potential (PET-OMat) gave DFT its first guess. It also pushed the atoms around this vacancy to look for other minima, and the lowest that it reached in that way led DFT to the form that counts. Such a search can miss a still lower one. Eight further starting structures for DFT had a new bond between two of the vacancy's anions, or one anion moved into the empty site. Those gave no clearly lower form. The potential also relaxed nearby atoms of other elements into the empty site. Only its lowest result was a further starting structure for DFT, with one Sc moved in from 3.4 Å away. That gave no clearly lower form. Also relaxed: the same site from a starting structure with another element's atom in the empty site, 0.27 eV higher (its largest move is Sc's 3.22 Å and its shortest new contact is O–O at 1.33 Å); the same site from a starting structure with bonded anions, 0.73 eV higher (its largest move is O's 1.68 Å, its shortest new contact is O–O at 1.33 Å and its highest filled level lies about 0.4 eV above the valence band); the same site from its first guess, 0.97 eV higher (its largest move is O's 0.30 Å); the same site from a starting structure with an anion in the empty site, 1.29 eV higher; the same site from a starting structure with bonded anions, 1.34 eV higher.", "The remaining notes are on the crystal's structure and ground state.", "The crystal lies 7 meV per atom above another structure of this formula, one from the Materials Project in space group P6_3cm."]}, "run_times": {"this_property": ["The learned potential PET-OMat, relaxations of a supercell with a vacancy (79 atoms, 1 defect position): 53 s on 16 vCPUs (Intel Xeon).", "r²SCAN relaxation in a fixed cell, 23 runs (6 k-points): from 23 s (80 atoms, 5 steps) to 2.6 min (79 atoms, spin-polarised, 8 steps) on 16 vCPUs, summing to 26 min.", "r²SCAN single point, 24 runs (79 atoms, spin-polarised): from 17 s (6 k-points) to 2.2 min (3×3×3 k-mesh) on 16 vCPUs, summing to 16 min.", "r²SCAN single point, 2 runs (20 atoms): 5 s (24 k-points) and 15 s (108 k-points) on 4 vCPUs (AMD EPYC).", "r²SCAN relaxation in a fixed cell (79 atoms, 6 k-points, 9 steps): 3.2 min on 4 vCPUs (Intel Xeon).", "r²SCAN relaxation in a fixed cell (79 atoms, 6 k-points, spin-polarised, 9 steps): 90 s on 16 vCPUs (Intel Xeon).", "r²SCAN single point, 3 runs (79 atoms, 6 k-points, spin-polarised): 2.4 to 5.9 min each on 4 vCPUs (Intel Xeon), summing to 11 min.", "Together these used 13 vCPU-hours.", "Its runs, timed or not, include those on the perfect crystal, but not any shared ones behind its element's energy.", "Besides those, the learned potential PET-OMat, relaxations with an atom of another element moved into the empty site: 10 min on 16 vCPUs (AMD EPYC), for 64 vacancies at once."]}}